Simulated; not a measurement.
{"formula": "NbZn2", "space_group": "P6_3/mmc", "property": "phonon-limited electrical resistivity", "method": {"name": "Harmonic phonons and their coupling to the electrons by linear response in r²SCAN, without spin–orbit coupling, and then the Boltzmann equation, whose result our own script scales to the converged plasma energy", "program": "dft", "known_error": "In our tests it gave 0.35 to 1.6 times the measured resistivities of 37 compounds, and typically 0.85 times."}, "notes": ["The mesh of phonons stands for a supercell 15 Å wide. The electrons' smearing of 0.4 eV, with which the phonons were calculated, can hide a weak charge-density wave. For the sums over the Fermi surface, the phonons and their coupling were interpolated onto a much denser mesh.", "The resistivity that is given without an axis is the inverse of the conductivity's mean over directions, the mean free path is a mean too, and the plasma energy a root mean square.", "In our tests on 20 superconductors, λ in r²SCAN was typically 1.5 times the value inferred from experiment."], "caution": "Some of these results are doubtful; see the notes after them.", "values": {"resistivity_300K_microohm_cm": 36, "resistivity_by_axis_300K_microohm_cm": {"a": 36, "c": 37}, "resistivity_rise_300K_percent_per_K": 0.37, "resistivity_77K_microohm_cm": 4.8, "resistivity_of_8nm_wire_along_best_of_three_axes_300K_microohm_cm": 78, "current_weighted_mean_free_path_300K_nm": 10, "drude_lifetime_300K_fs": 22, "electronic_thermal_conductivity_by_wiedemann_franz_300K_W_per_m_K": 20, "plasma_energy_eV": 2.5, "plasma_energy_by_axis_eV": {"a": 2.5, "c": 2.5}, "root_mean_square_fermi_speed_1e6_m_per_s": 0.36, "states_of_both_spins_at_fermi_level_per_eV_per_atom": 0.26, "electron_phonon_coupling_lambda": 0.2, "transport_electron_phonon_coupling": 0.2, "phonon_energy_below_which_half_of_the_transport_coupling_lies_meV": 21, "phonon_energy_below_which_half_of_the_resistivity_at_77K_lies_meV": 20}, "structure": {"cell": {"a": 5.018, "c": 16.219}, "sites": [["Nb", "4e", 0, 0, 0.0909], ["Nb", "4f", "1/3", "2/3", 0.1568], ["Zn", "4f", "1/3", "2/3", 0.6268], ["Zn", "6g", 0.5, 0, 0], ["Zn", "6h", 0.8393, 0.6786, 0.25]], "relaxed_in": "r²SCAN", "starting_structure": "a measured one from the Crystallography Open Database"}, "ground_state": {"method": "r²SCAN", "program": "dft", "energy_above_hull_meV_per_atom": 0, "magnetic_order": "none"}, "notes_on_the_results": {"notes": ["The density of states is averaged over much less than 0.1 eV, and a mean over that range differs from it.", "In μΩ cm, the resistivity is 1207 times the transport coupling, λ_tr, over the square of the plasma energy in eV, times 0.95 for how fully 300 K excites the phonons, and times 0.98 for the rest: the current favours the states that scatter least, and the bands change within kT of the Fermi level. The rise with temperature and the value at 77 K are by Ziman's formula, which at 77 K lay 10 to 80% above the full Boltzmann equation in our tests.", "The wire is a square one along a, the best of three directions at right angles, whose walls scatter every electron diffusely. Wires in other directions may differ: in our two tests on cubic metals, they gave up to 7% more in NiAl, and about twice as much in ReO₃.", "The mean free path isn't scaled to the converged plasma energy, and its convergence with the mesh for the Fermi surface wasn't checked. With an eighth of the points on the mesh for the Fermi surface, the resistivity comes out within 1%, and the wire's differs by 1%. The full mesh's density of states is within 3% of the converged one. The phonons' own mesh wasn't refined. The phonons were calculated directly at none of the wavevectors that would double the primitive cell, so an instability there could be missed."]}, "run_times": {"this_property": ["r²SCAN single point (24 atoms, 50 k-points): 18 s on 4 vCPUs (AMD EPYC).", "r²SCAN single point (24 atoms, 300 k-points): 12 s on 16 vCPUs (AMD EPYC).", "r²SCAN relaxation (24 atoms, 192 k-points, 3 steps): 12 s on 16 vCPUs (AMD EPYC).", "r²SCAN DFPT electron–phonon coupling with its ground state, Boltzmann resistivity and Eliashberg equations (24 atoms, 72 k-points, 9-point q-mesh, 1,944-point fine k- and q-mesh): 58 min on 60 vCPUs (Intel Xeon).", "Together these used 58 vCPU-hours."]}}